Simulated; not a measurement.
{"formula": "AgAu4Ga2", "space_group": "C2/m", "property": "Bader charges", "method": {"name": "r²SCAN, with Bader's analysis of the density", "program": "our DFT code", "known_error": "In our tests on over 100 crystals, our DFT code's and VASP's mean charges of an element differed by 0.01 e in the median, and by about 0.3 e at most, in perchlorates, where our DFT code's match a calculation with all the electrons."}, "notes": ["A Bader charge is not an oxidation state: in a salt it's usually smaller, and in an alloy it also counts how the atoms share the space.", "Our own script averages the atoms' charges, and gives any maximum of the density on a bond between two like atoms of a non-metal or metalloid to those atoms.", "Electrons between the atoms, as in an electride, count as an atom's unless the density has a maximum there.", "The values leave out spin–orbit coupling."], "values": {"mean_charges_e": {"Ag": 0.27, "Au": -0.38, "Ga": 0.63}, "mean_basin_volumes_Å3": {"Ag": 17.3, "Au": 20.6, "Ga": 13.0}}, "structure": {"cell": {"a": 7.198, "b": 7.107, "c": 5.657, "beta": 119.59}, "sites": [["Ag", "2a", 0, 0, 0], ["Au", "8j", 0.2114, 0.1971, 0.7196], ["Ga", "4i", 0.4558, 0, 0.2189]], "relaxed_in": "r²SCAN", "starting_structure": "a calculated one from the Alexandria database"}, "ground_state": {"method": "r²SCAN", "program": "our DFT code", "energy_above_hull_meV_per_atom": 80, "magnetic_order": "none"}, "run_times": {"this_property": ["Our DFT code, r²SCAN single point with Bader charges (7 atoms, 704 k-points): 74 s on 4 vCPUs (Intel Xeon)."]}}